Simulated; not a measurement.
{"formula": "Ca2ScUO6", "space_group": "P2_1/c", "property": "magnetic ground state among collinear orders", "method": {"name": "r²SCAN+U (U = 1 eV on uranium)", "program": "dft", "known_error": "On oxides and halides of Ce and uranium we have tested it on only two measured magnets, which are too few to give its error."}, "notes": ["The moments are spins alone, and a site's is that within a sphere whose radius is about 0.4 of its atom's shortest bond.", "The values with spin–orbit coupling rest on a further run, with no atom moved and the spins started along c. All the others leave it out. A small change in an actinide's spin doesn't show that the coupling matters little.", "The moments on uranium are the spins alone, without the orbital moment, which opposes the spin and is usually as large or larger. The real moments on uranium, and their order, may be quite different, or they may vanish.", "In our tests on UO₂, CeO₂ and CeF₃, the gap in r²SCAN+U was about 1 to 3 eV too narrow (against the measured gaps in Chen and Kaltsoyannis, J. Phys. Chem. C 126, 11426, 2022; Lukens et al., Chemical Science, 2023; and Itoh et al., Journal of Luminescence, 2009).", "With spin–orbit coupling a gap in r²SCAN+U is usually too narrow, so it needn't be nearer the real one than the gap without."], "caution": "Some of these results are doubtful; see the notes after them.", "values": {"magnetic_order": "ferromagnetic", "kind_of_order_is_decided_in_this_method": false, "net_moment_μB_per_formula_unit": 1.0, "magnetisation_T": 0.087, "site_moments_μB": {"U": 0.89}, "with_spin_orbit": {"sizes_of_spin_moments_μB": {"U": 0.83}, "net_spin_moment_μB_per_formula_unit": 0.95}, "without_it_on_the_same_k_points": {"sizes_of_spin_moments_μB": {"U": 0.89}, "net_spin_moment_μB_per_formula_unit": 1.0}, "list_of_orders": [{"order": "spins opposed in all of the U–U pairs at 5.63 Å, none at 5.72 Å and none at 5.83 Å", "energy_meV_per_magnetic_atom": -0.1}, {"order": "spins opposed in none of the U–U pairs at 5.63 Å, half at 5.72 Å and all at 5.83 Å", "energy_meV_per_magnetic_atom": 0.0}, {"order": "parallel spins", "energy_meV_per_magnetic_atom": 0}, {"order": "spins opposed in all of the U–U pairs at 5.63 Å, half at 5.72 Å and none at 5.83 Å", "energy_meV_per_magnetic_atom": 0.0}]}, "structure": {"cell": {"a": 5.633, "b": 5.831, "c": 9.845, "beta": 124.5}, "sites": [["Ca", "4e", 0.2338, 0.0532, 0.7491], ["Sc", "2a", 0, 0, 0], ["U", "2d", 0.5, 0, 0.5], ["O", "4e", 0.1338, 0.1998, 0.44], ["O", "4e", 0.2386, 0.6975, 0.4377], ["O", "4e", 0.3624, 0.0478, 0.2476]], "relaxed_in": "r²SCAN+U (U = 1 eV on uranium)", "starting_structure": "a calculated one from the Alexandria database"}, "ground_state": {"method": "r²SCAN+U", "program": "dft", "energy_above_hull_meV_per_atom": 0}, "notes_on_the_results": {"notes": ["By their coarse meshes of k-points, the list's energies can be several meV off.", "The lowest orders that were compared lie within 1 meV per magnetic atom of each other, so in this method the crystal would order only below about 10 K, if at all, unless other pairs of spins couple more strongly.", "The magnetic order is undecided, since the lowest states are too close to rank with confidence. One of them has opposed spins and no net moment, and the values are for another.", "No state is clearly lower than this one, of those found from nine collinear starts. The list's distances and energies, per U, are from rougher runs with fewer k-points, on the structure relaxed from parallel spins. With the full k-points, and relaxed only where that promised a gain, the best other state lies 0.1 meV per U lower. That is so slight that parallel spins are shown by convention. The gap depends on the order: in r²SCAN+U and on the same k-points, another state, with opposed spins and no net moment, has a gap that is 0.14 eV wider. The list leaves out further states, from +0.1 up.", "The electrons with a U may settle in several states, and this is the lowest that a search found in this cell."]}}